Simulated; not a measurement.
{"material": "RhPb₂ on AlGaN₂(0001)", "family": "contacts to nitride semiconductors", "design": {"semiconductor": "AlGaN2", "face": "(0001)", "contact": "RhPb2"}, "name": "RhPb₂ on AlGaN₂(0001)", "semiconductor": "AlGaN2", "semiconductor_face": "(0001)", "contact": "RhPb2", "contact_structure": "relaxed from COD 1524519", "contact_space_group": "I4/mcm", "spin": "none, so any magnetic order is left out", "terminating_element": null, "segregated_element": null, "method": "Periodic cells of alternating semiconductor and contact, each with two interfaces and its own orientation of the contact, which takes the strain. The learned potential PET-MAD chose each cell's endings and arrangement. Our DFT code then relaxed all but the semiconductor's middle in r²SCAN (PAW, 480 eV). A barrier joins r²SCAN's Fermi level to the bulk's HSE06 band edges through the electrostatic potential in that middle, with spin–orbit coupling in the valence edge. It is the named face's, and the interface energy is the mean of that face's and the opposite one's. The interface energy is against the bulk semiconductor and the strained contact, whose strain energy is the learned potential's, at the chemical potentials given, which are in the middle of any range that is left free, and against the pure element for any added atoms. That with no reservoir has each cell at the potentials that favour it least, of those that the two crystals allow with the difference between the two mixed elements held as given. A relaxation has settled once its forces are under 0.12 eV/Å and the next step promises under 0.03 eV, or once they are under 0.35 eV/Å and two steps have gained under 0.03 eV.", "check_against_measurements": {"summary": "This method failed its comparison with measurements on such contacts. Against published electron barriers of 13 contacts on GaN and AlN, it was 1.16 eV off (root mean square), though studies of n-type and p-type layers differ by more than that among themselves. Within one study, the difference between two contacts was 1.00 eV off, which is worse than the 0.42 eV of predicting none. AlGaN₂, BN, most compounds and interface energies are unchecked. That comparison came before the search was made to favour stoichiometric faces, and a rerun of most of its cases was still worse than predicting none. The calculated gaps of GaN and AlN are 3.15 and 5.61 eV, against a measured 3.43 (Liu et al., MRS Proceedings) and 6.02 (Physical Review B 82, 075208, 2010). So these values are this method's, and aren't known to be a real contact's.", "properties": {}}, "notes": ["across this face the ordered alloy is a stack of pure planes, and each face is tried with only three of its four endings, so which parent compound's layer the contact meets, and a surplus of up to a plane, needn't be a preference", "on this polar face the barrier is rough, as the potential's slope in the semiconductor's middle is followed in a straight line to the face", "every interface is clean and at 0 K; the search lets the outer 3 to 4 Å of each crystal mix, which for a reactive metal can take up most or all of the contact, as that may be only 11 Å thick", "the search is short and can miss the lowest arrangement, and the barriers have no image lowering or band bending", "the k-mesh is shifted to leave out the zone's centre, so states at a band's very edge aren't sampled; a negative barrier means that the Fermi level lies in the band, and its size is rough", "VASP supplied the band edges' small steps from the k-mesh to the true extrema, and the spin–orbit shift", "the two mixed elements' chemical potentials differ as the energies of formation of AlN and GaN do, or as nearly as the contact allows", "in choosing the cells, any more or less N than a stoichiometric face has was priced at whichever end of the semiconductor's range of chemical potentials favours it least", "AlGaN₂ is an ordered crystal, which stands for the alloy with equal parts", "the search could add or remove outer atoms, so the element that meets the contact needn't be the one that usually ends this face"], "electron_barrier_eV": 1.54, "hole_barrier_eV": 2.65, "hse06_band_gap_eV": 4.18, "interface_energy_J_per_m2": 1.61, "interface_energy_with_no_reservoir_J_per_m2": 1.63, "values_are": "means over the cells", "cells_without_a_result": 0, "barrier_standard_error_eV": 0.14, "barrier_standard_error_is": "from the 0.27 eV by which such a contact's cells usually scatter", "chemical_potentials_against_the_elements_eV": {"Al": -2.6, "Ga": -0.65, "N": -0.65, "Rh": -0.17, "Pb": -0.08}, "cells": [{"contact_face": "(101)", "contact_strains_percent": [2.8, -2.9], "area_angstrom2": 60.0, "formula": "Al28Ga35N63Pb28Rh15", "electron_barrier_eV": 1.49, "hole_barrier_eV": 2.7, "interface_energy_J_per_m2": 1.53, "rough_electron_barrier_at_the_opposite_face_eV": 2.84, "k_mesh": [6, 2, 1], "largest_force_eV_per_angstrom": 0.097, "relaxation_settled": true, "thickest_mixed_layer_angstrom": 0.0, "contact_atoms": 43, "contact_atoms_over_3.6_angstrom_from_the_semiconductors": 30, "structure_from_the_learned_potential": {"lattice_angstrom": [[0.0, 5.448, 0.0], [-11.009, -2.724, 0.0], [-4.377, 0.223, 39.484]], "species": ["Pb", "Pb", "Rh", "Rh", "Pb", "Pb", "Rh", "Pb", "Pb", "Rh", "Pb", "Pb", "N", "N", "N", "N", "N", "N", "N", "Ga", "Ga", "Ga", "Ga", "Ga", "Ga", "Ga", "N", "N", "N", "N", "N", "N", "N", "Al", "Al", "Al", "Al", "Al", "Al", "Al", "N", "N", "N", "N", "N", "N", "N", "Ga", "Ga", "Ga", "Ga", "Ga", "Ga", "Ga", "N", "N", "N", "N", "N", "N", "N", "Al", "Al", "Al", "Al", "Al", "Al", "Al", "N", "N", "N", "N", "N", "N", "N", "Ga", "Ga", "Ga", "Ga", "Ga", "Ga", "Ga", "N", "N", "N", "N", "N", "N", "N", "Al", "Al", "Al", "Al", "Al", "Al", "Al", "N", "N", "N", "N", "N", "N", "N", "Ga", "Ga", "Ga", "Ga", "Ga", "Ga", "Ga", "N", "N", "N", "N", "N", "N", "N", "Al", "Al", "Al", "Al", "Al", "Al", "Al", "N", "N", "N", "N", "N", "N", "Ga", "N", "Ga", "Ga", "Ga", "Ga", "Ga", "Ga", "Rh", "Pb", "Pb", "Rh", "Rh", "Pb", "Pb", "Pb", "Pb", "Rh", "Rh", "Pb", "Pb", "Pb", "Pb", "Rh", "Rh", "Pb", "Pb", "Pb", "Pb", "Rh", "Rh", "Pb", "Pb", "Pb", "Pb", "Rh", "Rh", "Pb", "Pb"], "cartesian_positions_angstrom": [[-0.841, 4.37, -15.489], [-6.28, 0.52, -15.328], [-5.748, 3.286, -15.13], [-0.11, 1.718, -15.16], [-8.652, 3.068, -14.726], [-3.12, 1.902, -14.548], [-1.256, 3.009, -12.835], [-9.237, 0.271, -12.774], [-3.548, -0.631, -12.695], [-6.292, -0.196, -12.692], [-0.414, 0.291, -12.641], [-6.219, 2.56, -12.403], [-1.56, 2.762, -10.65], [-6.296, -0.019, -10.541], [-3.172, -0.038, -10.486], [-9.427, 0.011, -10.485], [-7.789, 2.691, -10.496], [-4.79, 2.697, -10.487], [0.006, 0.043, -10.42], [-3.153, 1.825, -10.003], [-7.855, -0.941, -9.887], [-9.392, 1.843, -9.88], [-0.017, 1.88, -9.86], [-1.584, 4.528, -9.857], [-4.757, -0.941, -9.827], [-6.294, 1.739, -9.713], [-3.137, 1.822, -7.96], [-7.862, -0.912, -7.894], [-9.43, 1.825, -7.902], [-1.575, 4.537, -7.899], [-0.006, 1.836, -7.897], [-4.729, -0.914, -7.872], [-6.288, 1.79, -7.805], [-3.147, 0.013, -7.35], [0.0, 0.008, -7.344], [-9.433, 0.008, -7.334], [-4.695, 2.714, -7.32], [-1.584, 2.724, -7.33], [-7.871, 2.728, -7.304], [-6.298, -0.028, -7.277], [-9.438, 0.002, -5.433], [-6.293, -0.01, -5.396], [-7.868, 2.725, -5.414], [-3.146, 0.006, -5.443], [-4.71, 2.721, -5.424], [-0.002, 0.003, -5.44], [-1.578, 2.725, -5.431], [-11.011, -0.906, -4.769], [-7.872, -0.909, -4.753], [-9.443, 1.817, -4.764], [-4.71, -0.911, -4.761], [-6.289, 1.817, -4.762], [-1.574, 4.544, -4.772], [-3.142, 1.814, -4.76], [-11.009, -0.908, -2.798], [-7.864, -0.908, -2.798], [-9.436, 1.816, -2.798], [-4.718, -0.908, -2.798], [-6.291, 1.816, -2.798], [-1.573, 4.54, -2.798], [-3.145, 1.816, -2.798], [-9.436, 0.0, -2.226], [-6.291, 0.0, -2.226], [-7.864, 2.724, -2.226], [-3.145, 0.0, -2.226], [-4.718, 2.724, -2.226], [0.0, 0.0, -2.226], [-1.573, 2.724, -2.226], [-9.436, 0.0, -0.334], [-6.291, 0.0, -0.334], [-7.864, 2.724, -0.334], [-3.145, 0.0, -0.334], [-4.718, 2.724, -0.334], [0.0, 0.0, -0.334], [-1.573, 2.724, -0.334], [-11.009, -0.908, 0.334], [-7.864, -0.908, 0.334], [-9.436, 1.816, 0.334], [-4.718, -0.908, 0.334], [-6.291, 1.816, 0.334], [-1.573, 4.54, 0.334], [-3.145, 1.816, 0.334], [-11.009, -0.908, 2.3], [-7.864, -0.908, 2.3], [-9.436, 1.816, 2.3], [-4.718, -0.908, 2.3], [-6.291, 1.816, 2.3], [-1.573, 4.54, 2.3], [-3.145, 1.816, 2.3], [-9.436, 0.0, 2.872], [-6.291, 0.0, 2.872], [-7.864, 2.724, 2.872], [-3.145, 0.0, 2.872], [-4.718, 2.724, 2.872], [0.0, 0.0, 2.872], [-1.573, 2.724, 2.872], [-9.444, 0.003, 4.771], [-6.297, 0.001, 4.778], [-7.87, 2.724, 4.767], [-3.137, -0.002, 4.774], [-4.717, 2.721, 4.763], [-0.001, 0.003, 4.791], [-1.569, 2.727, 4.785], [-11.003, -0.902, 5.439], [-7.879, -0.911, 5.417], [-9.432, 1.813, 5.428], [-4.715, -0.912, 5.399], [-6.295, 1.828, 5.412], [-1.57, 4.54, 5.437], [-3.147, 1.816, 5.412], [-3.151, 1.813, 7.382], [-9.423, 1.812, 7.403], [-4.71, -0.916, 7.364], [-7.888, -0.911, 7.392], [-6.294, 1.833, 7.387], [-10.997, -0.901, 7.442], [-1.572, 4.534, 7.46], [-6.296, -0.005, 7.849], [-3.176, 0.017, 7.939], [-10.97, 2.721, 7.948], [-1.593, 2.686, 7.957], [-4.71, 2.726, 7.951], [-7.871, 2.73, 7.978], [-9.419, 0.025, 8.01], [-6.292, -0.012, 9.712], [-4.706, 2.719, 9.859], [-3.18, 0.01, 9.864], [-10.985, 2.716, 9.868], [-7.873, 2.733, 9.899], [-1.619, 2.68, 9.901], [-1.586, 4.533, 10.173], [-9.409, 0.049, 9.96], [-6.282, 1.761, 10.388], [-10.988, -0.899, 10.448], [-4.767, -0.909, 10.495], [-7.798, -0.889, 10.533], [-3.218, 1.785, 10.76], [-9.425, 1.892, 10.817], [-6.108, -0.052, 12.489], [-6.472, 2.697, 13.064], [-0.85, 1.321, 13.053], [-3.607, 1.49, 13.261], [-9.452, 2.604, 13.298], [-3.465, 4.188, 13.336], [-8.796, -0.048, 13.392], [-0.362, 4.21, 15.051], [-5.747, 0.173, 15.22], [-5.07, 2.904, 15.559], [-10.493, -1.173, 15.531], [-8.046, 2.884, 15.885], [-2.508, 1.578, 15.891], [-8.848, 0.289, 17.366], [-3.324, 4.381, 17.367], [-0.776, 3.013, 17.718], [-6.328, -1.05, 17.775], [-0.068, 0.295, 18.098], [-5.599, 1.696, 18.194], [-8.276, 3.138, 19.643], [-2.739, 1.75, 19.598], [-2.012, 4.473, 19.964], [-7.58, 0.422, 20.02], [-10.479, 0.428, 20.352], [-4.986, -0.976, 20.343], [-0.329, 0.528, 21.821], [-5.848, 1.847, 21.87], [-3.267, 0.474, 22.166], [-8.763, 1.901, 22.323], [-2.477, 3.23, 22.63], [-8.073, -0.794, 22.661]]}, "structure_relaxed_in_r2scan": {"lattice_angstrom": [[0.0, 5.448, 0.0], [-11.009, -2.724, 0.0], [-4.283, 0.134, 39.405]], "species": ["Pb", "Pb", "Rh", "Rh", "Pb", "Pb", "Rh", "Pb", "Pb", "Rh", "Pb", "Pb", "N", "N", "N", "N", "N", "N", "N", "Ga", "Ga", "Ga", "Ga", "Ga", "Ga", "Ga", "N", "N", "N", "N", "N", "N", "N", "Al", "Al", "Al", "Al", "Al", "Al", "Al", "N", "N", "N", "N", "N", "N", "N", "Ga", "Ga", "Ga", "Ga", "Ga", "Ga", "Ga", "N", "N", "N", "N", "N", "N", "N", "Al", "Al", "Al", "Al", "Al", "Al", "Al", "N", "N", "N", "N", "N", "N", "N", "Ga", "Ga", "Ga", "Ga", "Ga", "Ga", "Ga", "N", "N", "N", "N", "N", "N", "N", "Al", "Al", "Al", "Al", "Al", "Al", "Al", "N", "N", "N", "N", "N", "N", "N", "Ga", "Ga", "Ga", "Ga", "Ga", "Ga", "Ga", "N", "N", "N", "N", "N", "N", "N", "Al", "Al", "Al", "Al", "Al", "Al", "Al", "N", "N", "N", "N", "N", "N", "Ga", "N", "Ga", "Ga", "Ga", "Ga", "Ga", "Ga", "Rh", "Pb", "Pb", "Rh", "Rh", "Pb", "Pb", "Pb", "Pb", "Rh", "Rh", "Pb", "Pb", "Pb", "Pb", "Rh", "Rh", "Pb", "Pb", "Pb", "Pb", "Rh", "Rh", "Pb", "Pb", "Pb", "Pb", "Rh", "Rh", "Pb", "Pb"], "cartesian_positions_angstrom": [[-0.885, 4.373, -15.419], [-6.317, 0.495, -15.315], [-5.828, 3.253, -15.095], [-0.097, 1.733, -15.141], [-8.721, 3.036, -14.734], [-3.176, 1.939, -14.517], [-1.302, 3.044, -12.797], [-9.233, 0.276, -12.794], [-3.561, -0.62, -12.675], [-6.278, -0.131, -12.695], [-0.465, 0.352, -12.62], [-6.248, 2.616, -12.372], [-1.564, 2.752, -10.612], [-6.287, -0.018, -10.506], [-3.17, -0.038, -10.472], [-9.42, 0.009, -10.485], [-7.778, 2.696, -10.48], [-4.79, 2.702, -10.473], [0.01, 0.046, -10.422], [-3.156, 1.826, -9.995], [-7.848, -0.933, -9.888], [-9.388, 1.841, -9.897], [-0.009, 1.883, -9.858], [-1.58, 4.526, -9.862], [-4.756, -0.938, -9.815], [-6.287, 1.732, -9.706], [-3.139, 1.82, -7.942], [-7.86, -0.913, -7.883], [-9.428, 1.826, -7.902], [-1.57, 4.538, -7.893], [-0.002, 1.838, -7.888], [-4.725, -0.916, -7.854], [-6.287, 1.789, -7.791], [-3.143, 0.012, -7.346], [0.004, 0.008, -7.346], [-9.43, 0.01, -7.334], [-4.695, 2.712, -7.312], [-1.582, 2.724, -7.331], [-7.87, 2.727, -7.306], [-6.297, -0.029, -7.274], [-9.436, 0.003, -5.426], [-6.291, -0.012, -5.388], [-7.867, 2.724, -5.408], [-3.142, 0.004, -5.434], [-4.708, 2.719, -5.412], [0.001, 0.003, -5.435], [-1.575, 2.725, -5.426], [-11.009, -0.906, -4.775], [-7.871, -0.91, -4.758], [-9.441, 1.816, -4.768], [-4.707, -0.912, -4.765], [-6.288, 1.815, -4.766], [-1.571, 4.543, -4.776], [-3.139, 1.812, -4.764], [-11.009, -0.908, -2.798], [-7.864, -0.908, -2.798], [-9.436, 1.816, -2.798], [-4.718, -0.908, -2.798], [-6.291, 1.816, -2.798], [-1.573, 4.54, -2.798], [-3.145, 1.816, -2.798], [-9.436, 0.0, -2.226], [-6.291, 0.0, -2.226], [-7.864, 2.724, -2.226], [-3.145, 0.0, -2.226], [-4.718, 2.724, -2.226], [0.0, 0.0, -2.226], [-1.573, 2.724, -2.226], [-9.436, 0.0, -0.334], [-6.291, 0.0, -0.334], [-7.864, 2.724, -0.334], [-3.145, 0.0, -0.334], [-4.718, 2.724, -0.334], [0.0, 0.0, -0.334], [-1.573, 2.724, -0.334], [-11.009, -0.908, 0.334], [-7.864, -0.908, 0.334], [-9.436, 1.816, 0.334], [-4.718, -0.908, 0.334], [-6.291, 1.816, 0.334], [-1.573, 4.54, 0.334], [-3.145, 1.816, 0.334], [-11.009, -0.908, 2.3], [-7.864, -0.908, 2.3], [-9.436, 1.816, 2.3], [-4.718, -0.908, 2.3], [-6.291, 1.816, 2.3], [-1.573, 4.54, 2.3], [-3.145, 1.816, 2.3], [-9.436, 0.0, 2.872], [-6.291, 0.0, 2.872], [-7.864, 2.724, 2.872], [-3.145, 0.0, 2.872], [-4.718, 2.724, 2.872], [0.0, 0.0, 2.872], [-1.573, 2.724, 2.872], [-9.445, 0.008, 4.768], [-6.299, 0.005, 4.772], [-7.872, 2.729, 4.761], [-3.136, 0.003, 4.768], [-4.717, 2.724, 4.757], [-0.001, 0.008, 4.786], [-1.569, 2.731, 4.78], [-11.004, -0.898, 5.447], [-7.882, -0.908, 5.423], [-9.432, 1.817, 5.437], [-4.715, -0.909, 5.401], [-6.297, 1.834, 5.415], [-1.571, 4.544, 5.443], [-3.148, 1.821, 5.418], [-3.155, 1.823, 7.378], [-9.426, 1.823, 7.402], [-4.715, -0.906, 7.349], [-7.892, -0.903, 7.38], [-6.299, 1.847, 7.369], [-11.002, -0.89, 7.432], [-1.575, 4.546, 7.439], [-6.3, 0.009, 7.852], [-3.183, 0.022, 7.951], [-10.977, 2.734, 7.966], [-1.595, 2.701, 7.974], [-4.72, 2.739, 7.965], [-7.87, 2.741, 8.0], [-9.421, 0.032, 8.03], [-6.296, 0.008, 9.688], [-4.718, 2.738, 9.856], [-3.192, 0.022, 9.86], [-10.992, 2.734, 9.873], [-7.87, 2.748, 9.909], [-1.62, 2.702, 9.901], [-1.598, 4.556, 10.216], [-9.409, 0.06, 9.961], [-6.284, 1.763, 10.444], [-10.991, -0.878, 10.502], [-4.79, -0.89, 10.538], [-7.783, -0.867, 10.573], [-3.23, 1.805, 10.748], [-9.429, 1.901, 10.824], [-6.135, -0.036, 12.513], [-6.412, 2.701, 13.11], [-0.829, 1.336, 13.078], [-3.588, 1.471, 13.222], [-9.461, 2.6, 13.294], [-3.465, 4.176, 13.376], [-8.777, -0.03, 13.466], [-0.38, 4.21, 15.035], [-5.814, 0.15, 15.268], [-5.034, 2.878, 15.603], [-10.471, -1.165, 15.565], [-8.039, 2.892, 15.882], [-2.528, 1.581, 15.878], [-8.83, 0.283, 17.354], [-3.327, 4.378, 17.386], [-0.828, 2.987, 17.703], [-6.333, -1.109, 17.795], [-0.083, 0.266, 18.078], [-5.578, 1.645, 18.196], [-8.274, 3.099, 19.625], [-2.727, 1.711, 19.606], [-1.946, 4.422, 19.994], [-7.524, 0.393, 19.973], [-10.439, 0.379, 20.326], [-4.972, -1.076, 20.332], [-0.286, 0.468, 21.779], [-5.826, 1.756, 21.862], [-3.305, 0.362, 22.097], [-8.748, 1.797, 22.272], [-2.437, 3.154, 22.606], [-8.034, -0.891, 22.618]]}}, {"contact_face": "(101)", "contact_strains_percent": [2.8, -2.9], "area_angstrom2": 60.0, "formula": "Al28Ga35N63Pb24Rh12", "electron_barrier_eV": 1.59, "hole_barrier_eV": 2.59, "interface_energy_J_per_m2": 1.56, "rough_electron_barrier_at_the_opposite_face_eV": 2.85, "k_mesh": [6, 2, 1], "largest_force_eV_per_angstrom": 0.116, "relaxation_settled": true, "thickest_mixed_layer_angstrom": 0.0, "contact_atoms": 36, "contact_atoms_over_3.6_angstrom_from_the_semiconductors": 24, "structure_from_the_learned_potential": {"lattice_angstrom": [[0.0, 5.448, 0.0], [-11.009, -2.724, 0.0], [3.062, -0.358, 37.086]], "species": ["Pb", "Pb", "Rh", "Rh", "Pb", "Pb", "Pb", "Rh", "Pb", "Rh", "Pb", "Pb", "N", "N", "N", "N", "N", "N", "N", "Ga", "Ga", "Ga", "Ga", "Ga", "Ga", "Ga", "N", "N", "N", "N", "N", "N", "N", "Al", "Al", "Al", "Al", "Al", "Al", "Al", "N", "N", "N", "N", "N", "N", "N", "Ga", "Ga", "Ga", "Ga", "Ga", "Ga", "Ga", "N", "N", "N", "N", "N", "N", "N", "Al", "Al", "Al", "Al", "Al", "Al", "Al", "N", "N", "N", "N", "N", "N", "N", "Ga", "Ga", "Ga", "Ga", "Ga", "Ga", "Ga", "N", "N", "N", "N", "N", "N", "N", "Al", "Al", "Al", "Al", "Al", "Al", "Al", "N", "N", "N", "N", "N", "N", "N", "Ga", "Ga", "Ga", "Ga", "Ga", "Ga", "Ga", "N", "N", "N", "N", "N", "N", "N", "Al", "Al", "Al", "Al", "Al", "Al", "Al", "N", "N", "N", "N", "N", "N", "N", "Ga", "Ga", "Ga", "Ga", "Ga", "Ga", "Ga", "Pb", "Pb", "Rh", "Rh", "Pb", "Pb", "Pb", "Pb", "Rh", "Rh", "Pb", "Pb", "Pb", "Pb", "Rh", "Rh", "Pb", "Pb", "Pb", "Pb", "Rh", "Rh", "Pb", "Pb"], "cartesian_positions_angstrom": [[-8.6, 1.111, -15.491], [-3.16, -0.471, -15.321], [-3.675, 2.213, -15.11], [-9.353, -1.695, -15.118], [-0.814, 2.376, -14.68], [-6.314, 3.561, -14.547], [-0.172, 5.156, -12.784], [-8.154, 2.451, -12.823], [-5.844, 0.627, -12.691], [-3.108, 0.296, -12.689], [-9.011, -0.269, -12.656], [-3.232, 3.019, -12.376], [-7.87, 2.689, -10.633], [-3.138, 0.026, -10.54], [-0.01, 5.423, -10.493], [-6.274, 0.016, -10.48], [-1.649, 2.736, -10.498], [-4.666, 2.741, -10.47], [-9.445, -0.044, -10.442], [-0.064, 1.812, -9.913], [-6.287, 1.853, -9.886], [-9.421, 1.811, -9.889], [-7.831, -0.958, -9.877], [-4.706, -0.894, -9.854], [-1.591, 4.533, -9.847], [-3.148, 1.783, -9.742], [-6.294, 1.829, -7.909], [-0.013, 1.815, -7.92], [-9.43, 1.816, -7.914], [-7.854, -0.922, -7.911], [-4.71, -0.9, -7.881], [-1.58, 4.542, -7.879], [-3.148, 1.803, -7.818], [-9.439, -0.007, -7.358], [-6.289, 0.006, -7.338], [0.001, 0.002, -7.339], [-4.727, 2.732, -7.311], [-1.565, 2.724, -7.309], [-7.865, 2.72, -7.321], [-3.145, -0.012, -7.281], [-9.437, -0.002, -5.449], [-6.295, 0.004, -5.436], [-7.866, 2.724, -5.427], [-3.146, -0.005, -5.398], [-4.725, 2.726, -5.418], [0.002, 0.0, -5.436], [-1.568, 2.725, -5.416], [-11.004, -0.91, -4.766], [-7.866, -0.906, -4.769], [-9.438, 1.812, -4.769], [-4.726, -0.907, -4.757], [-6.295, 1.816, -4.761], [-1.566, 4.54, -4.757], [-3.146, 1.82, -4.76], [-11.009, -0.908, -2.798], [-7.864, -0.908, -2.798], [-9.436, 1.816, -2.798], [-4.718, -0.908, -2.798], [-6.291, 1.816, -2.798], [-1.573, 4.54, -2.798], [-3.145, 1.816, -2.798], [-9.436, 0.0, -2.226], [-6.291, 0.0, -2.226], [-7.864, 2.724, -2.226], [-3.145, 0.0, -2.226], [-4.718, 2.724, -2.226], [0.0, 0.0, -2.226], [-1.573, 2.724, -2.226], [-9.436, 0.0, -0.334], [-6.291, 0.0, -0.334], [-7.864, 2.724, -0.334], [-3.145, 0.0, -0.334], [-4.718, 2.724, -0.334], [0.0, 0.0, -0.334], [-1.573, 2.724, -0.334], [-11.009, -0.908, 0.334], [-7.864, -0.908, 0.334], [-9.436, 1.816, 0.334], [-4.718, -0.908, 0.334], [-6.291, 1.816, 0.334], [-1.573, 4.54, 0.334], [-3.145, 1.816, 0.334], [-11.009, -0.908, 2.3], [-7.864, -0.908, 2.3], [-9.436, 1.816, 2.3], [-4.718, -0.908, 2.3], [-6.291, 1.816, 2.3], [-1.573, 4.54, 2.3], [-3.145, 1.816, 2.3], [-9.436, 0.0, 2.872], [-6.291, 0.0, 2.872], [-7.864, 2.724, 2.872], [-3.145, 0.0, 2.872], [-4.718, 2.724, 2.872], [0.0, 0.0, 2.872], [-1.573, 2.724, 2.872], [-9.432, -0.001, 4.773], [-6.294, -0.001, 4.777], [-7.864, 2.727, 4.776], [-3.15, 0.0, 4.783], [-4.72, 2.728, 4.777], [0.0, -0.004, 4.778], [-1.577, 2.727, 4.771], [-11.009, -0.904, 5.403], [-7.863, -0.909, 5.43], [-9.43, 1.813, 5.42], [-4.726, -0.906, 5.429], [-6.292, 1.816, 5.418], [-1.575, 4.539, 5.418], [-3.148, 1.821, 5.418], [-0.004, 1.819, 7.368], [-6.288, 1.816, 7.388], [-3.145, 1.824, 7.402], [-9.425, 1.807, 7.408], [-4.731, -0.901, 7.431], [-1.574, 4.536, 7.416], [-7.863, -0.913, 7.424], [-3.15, 0.013, 7.923], [-10.995, -2.705, 7.907], [-1.56, 2.707, 7.949], [-9.455, -0.019, 7.952], [-4.731, 2.714, 7.954], [-6.307, 0.028, 7.975], [-7.842, 2.711, 7.96], [-10.995, -2.701, 9.802], [-4.733, 2.717, 9.857], [-3.137, 0.028, 9.869], [-9.483, -0.045, 9.864], [-1.551, 2.71, 9.877], [-7.839, 2.698, 9.879], [-6.323, 0.051, 9.909], [-1.545, 4.549, 10.292], [-7.89, -0.92, 10.436], [-4.738, -0.909, 10.382], [-9.434, 1.794, 10.39], [-3.156, 1.853, 10.52], [-0.02, 1.765, 10.748], [-6.279, 1.87, 10.804], [-10.489, 1.284, 12.91], [-5.003, -0.254, 13.028], [-0.145, 1.3, 13.247], [-5.859, 2.362, 13.29], [-2.808, 2.318, 13.276], [-8.286, -1.68, 13.247], [-1.932, 5.023, 14.861], [-7.527, 0.919, 14.926], [-4.35, 0.943, 15.427], [-9.919, 2.403, 15.397], [-5.139, 3.628, 15.826], [-10.664, -0.358, 15.797], [-7.98, -1.848, 17.214], [-2.475, 2.201, 17.251], [-3.2, -0.549, 17.658], [-8.734, 0.873, 17.603], [-5.79, 0.858, 17.942], [-0.305, 4.932, 17.955], [-4.915, 3.482, 19.495], [-10.419, -0.627, 19.442], [-1.989, 3.437, 19.938], [-7.484, -0.579, 19.806], [-2.682, 0.687, 20.273], [-8.285, 2.113, 20.245]]}, "structure_relaxed_in_r2scan": {"lattice_angstrom": [[0.0, 5.448, 0.0], [-11.009, -2.724, 0.0], [2.898, -0.305, 37.002]], "species": ["Pb", "Pb", "Rh", "Rh", "Pb", "Pb", "Pb", "Rh", "Pb", "Rh", "Pb", "Pb", "N", "N", "N", "N", "N", "N", "N", "Ga", "Ga", "Ga", "Ga", "Ga", "Ga", "Ga", "N", "N", "N", "N", "N", "N", "N", "Al", "Al", "Al", "Al", "Al", "Al", "Al", "N", "N", "N", "N", "N", "N", "N", "Ga", "Ga", "Ga", "Ga", "Ga", "Ga", "Ga", "N", "N", "N", "N", "N", "N", "N", "Al", "Al", "Al", "Al", "Al", "Al", "Al", "N", "N", "N", "N", "N", "N", "N", "Ga", "Ga", "Ga", "Ga", "Ga", "Ga", "Ga", "N", "N", "N", "N", "N", "N", "N", "Al", "Al", "Al", "Al", "Al", "Al", "Al", "N", "N", "N", "N", "N", "N", "N", "Ga", "Ga", "Ga", "Ga", "Ga", "Ga", "Ga", "N", "N", "N", "N", "N", "N", "N", "Al", "Al", "Al", "Al", "Al", "Al", "Al", "N", "N", "N", "N", "N", "N", "N", "Ga", "Ga", "Ga", "Ga", "Ga", "Ga", "Ga", "Pb", "Pb", "Rh", "Rh", "Pb", "Pb", "Pb", "Pb", "Rh", "Rh", "Pb", "Pb", "Pb", "Pb", "Rh", "Rh", "Pb", "Pb", "Pb", "Pb", "Rh", "Rh", "Pb", "Pb"], "cartesian_positions_angstrom": [[-8.517, 1.082, -15.443], [-3.087, -0.465, -15.304], [-3.577, 2.226, -15.086], [-9.278, -1.71, -15.161], [-0.701, 2.422, -14.698], [-6.256, 3.503, -14.526], [-0.17, 5.186, -12.793], [-8.122, 2.408, -12.792], [-5.851, 0.586, -12.671], [-3.148, 0.225, -12.691], [-8.989, -0.323, -12.64], [-3.206, 2.958, -12.356], [-7.866, 2.706, -10.603], [-3.148, 0.032, -10.504], [-0.021, 5.427, -10.488], [-6.278, 0.019, -10.461], [-1.663, 2.742, -10.482], [-4.665, 2.744, -10.46], [-9.454, -0.038, -10.438], [-0.074, 1.814, -9.919], [-6.289, 1.86, -9.886], [-9.426, 1.821, -9.904], [-7.839, -0.948, -9.868], [-4.705, -0.892, -9.85], [-1.602, 4.542, -9.848], [-3.158, 1.778, -9.728], [-6.296, 1.831, -7.896], [-0.019, 1.818, -7.913], [-9.434, 1.821, -7.912], [-7.86, -0.916, -7.897], [-4.714, -0.899, -7.865], [-1.585, 4.543, -7.867], [-3.153, 1.807, -7.8], [-9.446, -0.001, -7.36], [-6.292, 0.009, -7.335], [-0.003, 0.004, -7.342], [-4.732, 2.735, -7.305], [-1.569, 2.728, -7.307], [-7.869, 2.722, -7.324], [-3.148, -0.01, -7.278], [-9.439, 0.0, -5.444], [-6.297, 0.005, -5.427], [-7.869, 2.725, -5.423], [-3.148, -0.005, -5.389], [-4.727, 2.727, -5.407], [0.002, 0.002, -5.431], [-1.569, 2.726, -5.408], [-11.005, -0.909, -4.77], [-7.869, -0.905, -4.775], [-9.44, 1.813, -4.774], [-4.728, -0.905, -4.761], [-6.298, 1.817, -4.765], [-1.566, 4.541, -4.762], [-3.148, 1.82, -4.764], [-11.009, -0.908, -2.798], [-7.864, -0.908, -2.798], [-9.436, 1.816, -2.798], [-4.718, -0.908, -2.798], [-6.291, 1.816, -2.798], [-1.573, 4.54, -2.798], [-3.145, 1.816, -2.798], [-9.436, 0.0, -2.226], [-6.291, 0.0, -2.226], [-7.864, 2.724, -2.226], [-3.145, 0.0, -2.226], [-4.718, 2.724, -2.226], [0.0, 0.0, -2.226], [-1.573, 2.724, -2.226], [-9.436, 0.0, -0.334], [-6.291, 0.0, -0.334], [-7.864, 2.724, -0.334], [-3.145, 0.0, -0.334], [-4.718, 2.724, -0.334], [0.0, 0.0, -0.334], [-1.573, 2.724, -0.334], [-11.009, -0.908, 0.334], [-7.864, -0.908, 0.334], [-9.436, 1.816, 0.334], [-4.718, -0.908, 0.334], [-6.291, 1.816, 0.334], [-1.573, 4.54, 0.334], [-3.145, 1.816, 0.334], [-11.009, -0.908, 2.3], [-7.864, -0.908, 2.3], [-9.436, 1.816, 2.3], [-4.718, -0.908, 2.3], [-6.291, 1.816, 2.3], [-1.573, 4.54, 2.3], [-3.145, 1.816, 2.3], [-9.436, 0.0, 2.872], [-6.291, 0.0, 2.872], [-7.864, 2.724, 2.872], [-3.145, 0.0, 2.872], [-4.718, 2.724, 2.872], [0.0, 0.0, 2.872], [-1.573, 2.724, 2.872], [-9.426, -0.005, 4.766], [-6.284, -0.004, 4.772], [-7.856, 2.722, 4.768], [-3.145, -0.001, 4.775], [-4.712, 2.727, 4.774], [0.006, -0.007, 4.768], [-1.573, 2.722, 4.764], [-11.006, -0.908, 5.411], [-7.855, -0.913, 5.434], [-9.425, 1.81, 5.423], [-4.716, -0.908, 5.444], [-6.283, 1.812, 5.426], [-1.57, 4.535, 5.423], [-3.141, 1.816, 5.434], [0.002, 1.814, 7.361], [-6.274, 1.809, 7.384], [-3.134, 1.816, 7.402], [-9.416, 1.802, 7.386], [-4.712, -0.905, 7.426], [-1.563, 4.532, 7.386], [-7.85, -0.919, 7.404], [-3.122, 0.002, 7.963], [-10.992, -2.72, 7.924], [-1.552, 2.717, 7.975], [-9.443, -0.024, 7.954], [-4.716, 2.71, 7.98], [-6.293, 0.015, 7.992], [-7.836, 2.704, 7.967], [-10.978, -2.719, 9.793], [-4.722, 2.711, 9.875], [-3.103, 0.013, 9.883], [-9.465, -0.055, 9.844], [-1.54, 2.72, 9.877], [-7.823, 2.685, 9.867], [-6.31, 0.033, 9.907], [-1.51, 4.552, 10.488], [-7.884, -0.936, 10.462], [-4.71, -0.911, 10.43], [-9.417, 1.78, 10.433], [-3.133, 1.845, 10.553], [-0.013, 1.748, 10.695], [-6.279, 1.852, 10.803], [-10.572, 1.283, 12.845], [-5.042, -0.238, 13.03], [-0.158, 1.293, 13.197], [-5.914, 2.355, 13.306], [-2.798, 2.36, 13.282], [-8.328, -1.703, 13.25], [-1.931, 5.036, 14.824], [-7.598, 0.899, 14.907], [-4.29, 0.956, 15.392], [-9.951, 2.398, 15.347], [-5.158, 3.647, 15.777], [-10.675, -0.345, 15.751], [-8.029, -1.82, 17.176], [-2.508, 2.228, 17.206], [-3.305, -0.527, 17.659], [-8.836, 0.936, 17.649], [-5.849, 0.901, 17.859], [-0.38, 4.945, 17.923], [-4.975, 3.514, 19.437], [-10.485, -0.61, 19.385], [-2.033, 3.491, 19.866], [-7.504, -0.488, 19.724], [-2.751, 0.742, 20.221], [-8.35, 2.168, 20.222]]}}, {"contact_face": "(112)", "contact_strains_percent": [-0.8, -2.6], "area_angstrom2": 51.4, "formula": "Al24Ga30N54Pb19Rh10", "electron_barrier_eV": 1.41, "hole_barrier_eV": 2.77, "interface_energy_J_per_m2": 1.66, "rough_electron_barrier_at_the_opposite_face_eV": 2.59, "k_mesh": [6, 4, 1], "largest_force_eV_per_angstrom": 0.112, "relaxation_settled": true, "thickest_mixed_layer_angstrom": 0.0, "contact_atoms": 29, "contact_atoms_over_3.6_angstrom_from_the_semiconductors": 19, "structure_from_the_learned_potential": {"lattice_angstrom": [[0.0, 5.448, 0.0], [-9.436, 0.0, 0.0], [-0.638, -0.442, 36.117]], "species": ["Rh", "Rh", "Pb", "Pb", "Pb", "Rh", "Rh", "Pb", "Pb", "Pb", "N", "N", "N", "N", "N", "N", "Ga", "Ga", "Ga", "Ga", "Ga", "Ga", "N", "N", "N", "N", "N", "N", "Al", "Al", "Al", "Al", "Al", "Al", "N", "N", "N", "N", "N", "N", "Ga", "Ga", "Ga", "Ga", "Ga", "Ga", "N", "N", "N", "N", "N", "N", "Al", "Al", "Al", "Al", "Al", "Al", "N", "N", "N", "N", "N", "N", "Ga", "Ga", "Ga", "Ga", "Ga", "Ga", "N", "N", "N", "N", "N", "N", "Al", "Al", "Al", "Al", "Al", "Al", "N", "N", "N", "N", "N", "N", "Ga", "Ga", "Ga", "Ga", "Ga", "Ga", "N", "N", "N", "N", "N", "N", "Al", "Al", "Al", "Al", "Al", "Al", "N", "N", "N", "Ga", "N", "N", "Ga", "N", "Ga", "Ga", "Ga", "Ga", "Pb", "Pb", "Pb", "Rh", "Rh", "Pb", "Pb", "Pb", "Pb", "Rh", "Rh", "Pb", "Pb", "Pb", "Pb", "Rh", "Rh", "Pb", "Pb"], "cartesian_positions_angstrom": [[-7.183, 1.296, -15.383], [-2.289, 1.314, -15.362], [-3.155, 3.989, -15.156], [-6.321, 3.975, -15.171], [-0.01, 2.628, -14.441], [-7.438, 2.736, -12.725], [-2.012, 2.745, -12.719], [-4.724, 2.317, -12.64], [-1.923, 0.055, -12.508], [-7.536, 0.046, -12.505], [-7.831, 2.731, -10.599], [-1.609, 2.732, -10.597], [0.001, 5.428, -10.566], [-3.105, 0.005, -10.464], [-6.335, 0.004, -10.466], [-4.721, 2.704, -10.395], [-0.001, 1.814, -9.998], [-4.719, 4.559, -9.918], [-6.318, 1.811, -9.82], [-3.123, 1.813, -9.819], [-1.546, 4.498, -9.806], [-7.89, 4.496, -9.803], [-0.0, 1.821, -7.954], [-4.718, 4.551, -7.912], [-1.563, 4.528, -7.868], [-7.874, 4.528, -7.866], [-6.304, 1.818, -7.865], [-3.133, 1.818, -7.864], [-4.719, 2.735, -7.333], [-0.0, 0.016, -7.329], [-3.15, 5.444, -7.324], [-6.287, 5.444, -7.323], [-1.558, 2.712, -7.312], [-7.88, 2.712, -7.312], [-6.292, 5.446, -5.425], [-7.872, 2.722, -5.419], [-3.147, 5.445, -5.425], [-4.719, 2.726, -5.43], [-0.001, 0.008, -5.431], [-1.567, 2.722, -5.419], [-7.866, 4.542, -4.765], [-9.437, 1.815, -4.752], [-4.719, 4.539, -4.762], [-6.291, 1.816, -4.766], [-1.572, 4.542, -4.764], [-3.147, 1.816, -4.766], [-7.864, 4.54, -2.798], [-9.436, 1.816, -2.798], [-4.718, 4.54, -2.798], [-6.291, 1.816, -2.798], [-1.573, 4.54, -2.798], [-3.145, 1.816, -2.798], [-6.291, 5.448, -2.226], [-7.864, 2.724, -2.226], [-3.145, 5.448, -2.226], [-4.718, 2.724, -2.226], [0.0, 0.0, -2.226], [-1.573, 2.724, -2.226], [-6.291, 5.448, -0.334], [-7.864, 2.724, -0.334], [-3.145, 5.448, -0.334], [-4.718, 2.724, -0.334], [0.0, 0.0, -0.334], [-1.573, 2.724, -0.334], [-7.864, 4.54, 0.334], [-9.436, 1.816, 0.334], [-4.718, 4.54, 0.334], [-6.291, 1.816, 0.334], [-1.573, 4.54, 0.334], [-3.145, 1.816, 0.334], [-7.864, 4.54, 2.3], [-9.436, 1.816, 2.3], [-4.718, 4.54, 2.3], [-6.291, 1.816, 2.3], [-1.573, 4.54, 2.3], [-3.145, 1.816, 2.3], [-6.291, 5.448, 2.872], [-7.864, 2.724, 2.872], [-3.145, 5.448, 2.872], [-4.718, 2.724, 2.872], [0.0, 0.0, 2.872], [-1.573, 2.724, 2.872], [-6.285, 5.446, 4.776], [-7.869, 2.724, 4.771], [-3.143, 5.451, 4.786], [-4.708, 2.726, 4.77], [-0.014, -0.0, 4.773], [-1.58, 2.728, 4.772], [-7.872, 4.547, 5.401], [-9.449, 1.818, 5.414], [-4.71, 4.534, 5.43], [-6.283, 1.825, 5.402], [-1.577, 4.532, 5.443], [-3.141, 1.82, 5.442], [-3.136, 1.819, 7.424], [-0.013, 1.818, 7.381], [-7.877, 4.556, 7.376], [-4.709, 4.528, 7.424], [-6.279, 1.829, 7.366], [-1.572, 4.52, 7.443], [-6.294, 5.467, 7.882], [-4.712, 2.698, 7.992], [-7.869, 2.723, 7.885], [-3.138, 0.014, 7.964], [-9.446, 0.022, 7.938], [-1.564, 2.694, 8.03], [-6.309, 5.485, 9.776], [-4.731, 2.682, 9.933], [-7.879, 2.754, 9.756], [-6.394, 1.847, 10.569], [-3.139, 0.023, 9.877], [-9.456, 0.041, 9.871], [-1.574, 4.523, 10.408], [-1.531, 2.669, 9.979], [-4.732, 4.533, 10.325], [-7.867, 4.558, 10.298], [-3.136, 1.808, 10.82], [-9.321, 1.825, 10.715], [-5.336, 0.287, 12.755], [-2.26, 4.428, 13.218], [0.916, 4.395, 13.136], [-7.738, 1.7, 12.89], [-3.124, 1.736, 13.392], [-5.439, 3.08, 14.138], [-0.605, 1.787, 14.561], [-6.964, 0.459, 15.775], [-3.786, 0.502, 15.876], [-7.769, 3.19, 15.709], [-2.948, 3.273, 15.805], [-0.637, 4.674, 16.533], [-5.373, 3.29, 17.539], [-2.191, 2.046, 18.302], [0.903, 2.01, 18.262], [-3.024, 4.741, 18.365], [-7.74, 4.706, 18.325], [-5.376, 0.716, 19.37], [-0.656, 4.794, 19.999]]}, "structure_relaxed_in_r2scan": {"lattice_angstrom": [[0.0, 5.448, 0.0], [-9.436, 0.0, 0.0], [-0.609, -0.435, 36.124]], "species": ["Rh", "Rh", "Pb", "Pb", "Pb", "Rh", "Rh", "Pb", "Pb", "Pb", "N", "N", "N", "N", "N", "N", "Ga", "Ga", "Ga", "Ga", "Ga", "Ga", "N", "N", "N", "N", "N", "N", "Al", "Al", "Al", "Al", "Al", "Al", "N", "N", "N", "N", "N", "N", "Ga", "Ga", "Ga", "Ga", "Ga", "Ga", "N", "N", "N", "N", "N", "N", "Al", "Al", "Al", "Al", "Al", "Al", "N", "N", "N", "N", "N", "N", "Ga", "Ga", "Ga", "Ga", "Ga", "Ga", "N", "N", "N", "N", "N", "N", "Al", "Al", "Al", "Al", "Al", "Al", "N", "N", "N", "N", "N", "N", "Ga", "Ga", "Ga", "Ga", "Ga", "Ga", "N", "N", "N", "N", "N", "N", "Al", "Al", "Al", "Al", "Al", "Al", "N", "N", "N", "Ga", "N", "N", "Ga", "N", "Ga", "Ga", "Ga", "Ga", "Pb", "Pb", "Pb", "Rh", "Rh", "Pb", "Pb", "Pb", "Pb", "Rh", "Rh", "Pb", "Pb", "Pb", "Pb", "Rh", "Rh", "Pb", "Pb"], "cartesian_positions_angstrom": [[-7.221, 1.296, -15.404], [-2.255, 1.298, -15.406], [-3.119, 3.982, -15.158], [-6.349, 3.981, -15.158], [-0.014, 2.632, -14.457], [-7.434, 2.756, -12.718], [-2.014, 2.762, -12.709], [-4.724, 2.419, -12.607], [-1.9, 0.068, -12.492], [-7.555, 0.064, -12.485], [-7.831, 2.73, -10.578], [-1.606, 2.73, -10.575], [0.003, 5.435, -10.57], [-3.105, 0.008, -10.47], [-6.333, 0.006, -10.471], [-4.719, 2.706, -10.379], [-0.0, 1.818, -9.988], [-4.719, 4.563, -9.908], [-6.32, 1.811, -9.814], [-3.118, 1.813, -9.813], [-1.548, 4.495, -9.807], [-7.886, 4.493, -9.803], [-0.0, 1.817, -7.947], [-4.718, 4.551, -7.905], [-1.563, 4.527, -7.866], [-7.873, 4.526, -7.863], [-6.303, 1.816, -7.858], [-3.134, 1.816, -7.857], [-4.718, 2.733, -7.327], [-0.0, 0.013, -7.324], [-3.149, 5.443, -7.318], [-6.287, 5.443, -7.317], [-1.558, 2.711, -7.309], [-7.879, 2.71, -7.307], [-6.291, 5.444, -5.42], [-7.87, 2.72, -5.415], [-3.145, 5.444, -5.42], [-4.718, 2.725, -5.425], [-0.0, 0.006, -5.426], [-1.566, 2.721, -5.416], [-7.866, 4.54, -4.764], [-9.436, 1.814, -4.752], [-4.718, 4.538, -4.761], [-6.29, 1.815, -4.766], [-1.571, 4.54, -4.764], [-3.146, 1.815, -4.766], [-7.864, 4.54, -2.798], [-9.436, 1.816, -2.798], [-4.718, 4.54, -2.798], [-6.291, 1.816, -2.798], [-1.573, 4.54, -2.798], [-3.145, 1.816, -2.798], [-6.291, 5.448, -2.226], [-7.864, 2.724, -2.226], [-3.145, 5.448, -2.226], [-4.718, 2.724, -2.226], [0.0, 0.0, -2.226], [-1.573, 2.724, -2.226], [-6.291, 5.448, -0.334], [-7.864, 2.724, -0.334], [-3.145, 5.448, -0.334], [-4.718, 2.724, -0.334], [0.0, 0.0, -0.334], [-1.573, 2.724, -0.334], [-7.864, 4.54, 0.334], [-9.436, 1.816, 0.334], [-4.718, 4.54, 0.334], [-6.291, 1.816, 0.334], [-1.573, 4.54, 0.334], [-3.145, 1.816, 0.334], [-7.864, 4.54, 2.3], [-9.436, 1.816, 2.3], [-4.718, 4.54, 2.3], [-6.291, 1.816, 2.3], [-1.573, 4.54, 2.3], [-3.145, 1.816, 2.3], [-6.291, 5.448, 2.872], [-7.864, 2.724, 2.872], [-3.145, 5.448, 2.872], [-4.718, 2.724, 2.872], [0.0, 0.0, 2.872], [-1.573, 2.724, 2.872], [-6.286, 5.445, 4.772], [-7.869, 2.722, 4.769], [-3.144, 5.45, 4.784], [-4.709, 2.726, 4.767], [-0.016, -0.002, 4.768], [-1.582, 2.727, 4.77], [-7.874, 4.547, 5.402], [-9.451, 1.816, 5.413], [-4.712, 4.534, 5.433], [-6.282, 1.822, 5.404], [-1.579, 4.531, 5.446], [-3.144, 1.819, 5.444], [-3.143, 1.821, 7.42], [-0.017, 1.814, 7.373], [-7.884, 4.556, 7.365], [-4.714, 4.53, 7.414], [-6.282, 1.827, 7.361], [-1.581, 4.523, 7.436], [-6.3, 5.462, 7.894], [-4.72, 2.704, 8.006], [-7.872, 2.723, 7.883], [-3.148, 0.015, 7.977], [-9.452, 0.019, 7.949], [-1.566, 2.696, 8.034], [-6.321, 5.481, 9.774], [-4.734, 2.691, 9.936], [-7.88, 2.752, 9.74], [-6.402, 1.846, 10.578], [-3.148, 0.029, 9.883], [-9.462, 0.04, 9.873], [-1.581, 4.524, 10.42], [-1.53, 2.671, 9.97], [-4.744, 4.542, 10.38], [-7.872, 4.547, 10.336], [-3.135, 1.82, 10.815], [-9.312, 1.828, 10.716], [-5.35, 0.323, 12.776], [-2.278, 4.4, 13.221], [0.954, 4.388, 13.158], [-7.771, 1.709, 12.847], [-3.096, 1.74, 13.38], [-5.413, 3.102, 14.197], [-0.569, 1.768, 14.588], [-6.927, 0.457, 15.849], [-3.723, 0.507, 15.872], [-7.728, 3.186, 15.774], [-2.903, 3.282, 15.822], [-0.595, 4.645, 16.556], [-5.333, 3.304, 17.58], [-2.171, 2.023, 18.281], [0.935, 2.006, 18.273], [-3.023, 4.713, 18.381], [-7.69, 4.693, 18.385], [-5.35, 0.716, 19.471], [-0.632, 4.8, 20.001]]}}, {"contact_face": "(112)", "contact_strains_percent": [-0.8, -2.6], "area_angstrom2": 51.4, "formula": "Al24Ga30N54Pb19Rh10", "electron_barrier_eV": 1.66, "hole_barrier_eV": 2.53, "interface_energy_J_per_m2": 1.71, "rough_electron_barrier_at_the_opposite_face_eV": 2.84, "k_mesh": [6, 4, 1], "largest_force_eV_per_angstrom": 0.106, "relaxation_settled": true, "thickest_mixed_layer_angstrom": 0.0, "contact_atoms": 29, "contact_atoms_over_3.6_angstrom_from_the_semiconductors": 19, "structure_from_the_learned_potential": {"lattice_angstrom": [[0.0, 5.448, 0.0], [-9.436, 0.0, 0.0], [3.151, -0.1, 36.147]], "species": ["Rh", "Rh", "Pb", "Pb", "Pb", "Rh", "Rh", "Pb", "Pb", "Pb", "N", "N", "N", "N", "N", "N", "Ga", "Ga", "Ga", "Ga", "Ga", "Ga", "N", "N", "N", "N", "N", "N", "Al", "Al", "Al", "Al", "Al", "Al", "N", "N", "N", "N", "N", "N", "Ga", "Ga", "Ga", "Ga", "Ga", "Ga", "N", "N", "N", "N", "N", "N", "Al", "Al", "Al", "Al", "Al", "Al", "N", "N", "N", "N", "N", "N", "Ga", "Ga", "Ga", "Ga", "Ga", "Ga", "N", "N", "N", "N", "N", "N", "Al", "Al", "Al", "Al", "Al", "Al", "N", "N", "N", "N", "N", "N", "Ga", "Ga", "Ga", "Ga", "Ga", "Ga", "N", "N", "N", "N", "N", "N", "Al", "Al", "Al", "Al", "Al", "Al", "N", "N", "Ga", "N", "N", "N", "Ga", "N", "Ga", "Ga", "Ga", "Ga", "Pb", "Rh", "Rh", "Pb", "Pb", "Pb", "Pb", "Rh", "Rh", "Pb", "Pb", "Pb", "Pb", "Rh", "Rh", "Pb", "Pb", "Pb", "Pb"], "cartesian_positions_angstrom": [[-0.699, 1.573, -15.382], [-5.599, 1.567, -15.386], [-1.56, 4.345, -15.218], [-4.736, 4.338, -15.212], [-7.868, 0.262, -14.441], [-0.446, 0.099, -12.734], [-5.854, 0.097, -12.736], [-3.15, 0.349, -12.607], [-0.378, 2.816, -12.523], [-5.93, 2.814, -12.517], [-0.037, 5.446, -10.609], [-6.258, 5.446, -10.609], [-7.863, 2.699, -10.578], [-1.538, 2.72, -10.459], [-4.755, 2.719, -10.458], [-3.148, 0.004, -10.368], [-7.865, 4.53, -10.006], [-4.738, 4.533, -9.839], [-1.556, 4.535, -9.839], [-3.146, 1.857, -9.843], [-9.408, 1.768, -9.818], [-6.319, 1.767, -9.814], [-7.864, 4.543, -7.961], [-9.427, 1.803, -7.875], [-6.3, 1.803, -7.873], [-4.731, 4.542, -7.873], [-1.56, 4.542, -7.873], [-3.146, 1.832, -7.877], [-7.864, 2.738, -7.335], [-3.146, 0.005, -7.33], [-1.569, 2.725, -7.316], [-4.722, 2.725, -7.316], [-9.421, 5.436, -7.319], [-6.307, 5.435, -7.319], [-6.299, 5.445, -5.423], [-7.865, 2.732, -5.434], [-3.147, 5.448, -5.428], [-4.722, 2.723, -5.421], [0.006, -0.002, -5.424], [-1.571, 2.723, -5.421], [-7.864, 4.539, -4.755], [-9.433, 1.816, -4.765], [-4.719, 4.541, -4.765], [-6.295, 1.816, -4.765], [-1.573, 4.541, -4.765], [-3.146, 1.816, -4.763], [-7.864, 4.54, -2.798], [-9.436, 1.816, -2.798], [-4.718, 4.54, -2.798], [-6.291, 1.816, -2.798], [-1.573, 4.54, -2.798], [-3.145, 1.816, -2.798], [-6.291, 5.448, -2.226], [-7.864, 2.724, -2.226], [-3.145, 5.448, -2.226], [-4.718, 2.724, -2.226], [0.0, 0.0, -2.226], [-1.573, 2.724, -2.226], [-6.291, 5.448, -0.334], [-7.864, 2.724, -0.334], [-3.145, 5.448, -0.334], [-4.718, 2.724, -0.334], [0.0, 0.0, -0.334], [-1.573, 2.724, -0.334], [-7.864, 4.54, 0.334], [-9.436, 1.816, 0.334], [-4.718, 4.54, 0.334], [-6.291, 1.816, 0.334], [-1.573, 4.54, 0.334], [-3.145, 1.816, 0.334], [-7.864, 4.54, 2.3], [-9.436, 1.816, 2.3], [-4.718, 4.54, 2.3], [-6.291, 1.816, 2.3], [-1.573, 4.54, 2.3], [-3.145, 1.816, 2.3], [-6.291, 5.448, 2.872], [-7.864, 2.724, 2.872], [-3.145, 5.448, 2.872], [-4.718, 2.724, 2.872], [0.0, 0.0, 2.872], [-1.573, 2.724, 2.872], [-6.286, 5.447, 4.778], [-7.869, 2.722, 4.778], [-3.152, 5.448, 4.778], [-4.72, 2.723, 4.768], [-0.001, 0.013, 4.774], [-1.569, 2.721, 4.778], [-7.867, 4.543, 5.407], [-9.437, 1.821, 5.447], [-4.719, 4.528, 5.428], [-6.289, 1.82, 5.418], [-1.571, 4.543, 5.406], [-3.149, 1.82, 5.418], [-1.57, 4.549, 7.368], [-7.866, 4.548, 7.369], [-3.151, 1.819, 7.391], [-6.285, 1.819, 7.392], [-4.718, 4.508, 7.43], [-0.0, 1.829, 7.472], [-6.305, 0.006, 7.912], [-3.131, 0.006, 7.911], [-9.436, 5.416, 7.951], [-1.614, 2.762, 7.961], [-7.822, 2.762, 7.962], [-4.718, 2.674, 7.998], [-6.284, -0.006, 9.796], [-3.155, -0.007, 9.795], [-9.439, 1.866, 10.15], [-0.001, 5.429, 9.866], [-1.631, 2.801, 9.876], [-7.809, 2.8, 9.878], [-4.72, 4.509, 10.232], [-4.72, 2.64, 9.981], [-1.617, 4.638, 10.662], [-7.825, 4.637, 10.661], [-3.086, 1.729, 10.674], [-6.354, 1.729, 10.677], [0.001, 1.923, 12.819], [-2.352, 0.578, 12.95], [-7.084, 0.578, 12.953], [-6.289, 3.364, 13.232], [-3.144, 3.364, 13.235], [0.002, 4.61, 14.126], [-4.718, 0.543, 14.625], [-2.388, 4.546, 15.762], [-7.042, 4.548, 15.764], [-1.596, 1.817, 15.794], [-7.834, 1.818, 15.793], [-4.715, 3.117, 16.566], [0.004, 4.473, 17.536], [-7.063, 3.058, 18.352], [-2.365, 3.06, 18.353], [-6.259, 0.313, 18.29], [-3.165, 0.312, 18.292], [0.004, 1.607, 19.372], [-4.715, 3.0, 20.025]]}, "structure_relaxed_in_r2scan": {"lattice_angstrom": [[0.0, 5.448, 0.0], [-9.436, 0.0, 0.0], [3.149, -0.058, 36.161]], "species": ["Rh", "Rh", "Pb", "Pb", "Pb", "Rh", "Rh", "Pb", "Pb", "Pb", "N", "N", "N", "N", "N", "N", "Ga", "Ga", "Ga", "Ga", "Ga", "Ga", "N", "N", "N", "N", "N", "N", "Al", "Al", "Al", "Al", "Al", "Al", "N", "N", "N", "N", "N", "N", "Ga", "Ga", "Ga", "Ga", "Ga", "Ga", "N", "N", "N", "N", "N", "N", "Al", "Al", "Al", "Al", "Al", "Al", "N", "N", "N", "N", "N", "N", "Ga", "Ga", "Ga", "Ga", "Ga", "Ga", "N", "N", "N", "N", "N", "N", "Al", "Al", "Al", "Al", "Al", "Al", "N", "N", "N", "N", "N", "N", "Ga", "Ga", "Ga", "Ga", "Ga", "Ga", "N", "N", "N", "N", "N", "N", "Al", "Al", "Al", "Al", "Al", "Al", "N", "N", "Ga", "N", "N", "N", "Ga", "N", "Ga", "Ga", "Ga", "Ga", "Pb", "Rh", "Rh", "Pb", "Pb", "Pb", "Pb", "Rh", "Rh", "Pb", "Pb", "Pb", "Pb", "Rh", "Rh", "Pb", "Pb", "Pb", "Pb"], "cartesian_positions_angstrom": [[-0.67, 1.546, -15.413], [-5.624, 1.546, -15.414], [-1.534, 4.312, -15.194], [-4.76, 4.312, -15.194], [-7.865, 0.239, -14.448], [-0.445, 0.064, -12.717], [-5.848, 0.064, -12.717], [-3.147, 0.304, -12.592], [-0.347, 2.784, -12.503], [-5.947, 2.784, -12.502], [-0.032, 5.456, -10.579], [-6.259, 5.456, -10.579], [-7.863, 2.71, -10.565], [-1.537, 2.724, -10.458], [-4.754, 2.724, -10.458], [-3.146, 0.001, -10.364], [-7.864, 4.541, -10.002], [-4.741, 4.537, -9.839], [-1.551, 4.537, -9.839], [-3.146, 1.856, -9.85], [-9.41, 1.773, -9.809], [-6.317, 1.772, -9.808], [-7.864, 4.544, -7.947], [-9.426, 1.806, -7.862], [-6.3, 1.806, -7.862], [-4.73, 4.544, -7.864], [-1.561, 4.544, -7.864], [-3.146, 1.833, -7.873], [-7.864, 2.74, -7.33], [-3.145, 0.006, -7.33], [-1.57, 2.728, -7.315], [-4.721, 2.728, -7.315], [-9.421, 5.437, -7.316], [-6.306, 5.437, -7.316], [-6.297, 5.446, -5.416], [-7.864, 2.732, -5.425], [-3.145, 5.449, -5.422], [-4.72, 2.723, -5.415], [0.006, -0.002, -5.416], [-1.571, 2.723, -5.415], [-7.864, 4.54, -4.758], [-9.433, 1.817, -4.768], [-4.718, 4.542, -4.769], [-6.294, 1.817, -4.768], [-1.573, 4.542, -4.769], [-3.145, 1.815, -4.766], [-7.864, 4.54, -2.798], [-9.436, 1.816, -2.798], [-4.718, 4.54, -2.798], [-6.291, 1.816, -2.798], [-1.573, 4.54, -2.798], [-3.145, 1.816, -2.798], [-6.291, 5.448, -2.226], [-7.864, 2.724, -2.226], [-3.145, 5.448, -2.226], [-4.718, 2.724, -2.226], [0.0, 0.0, -2.226], [-1.573, 2.724, -2.226], [-6.291, 5.448, -0.334], [-7.864, 2.724, -0.334], [-3.145, 5.448, -0.334], [-4.718, 2.724, -0.334], [0.0, 0.0, -0.334], [-1.573, 2.724, -0.334], [-7.864, 4.54, 0.334], [-9.436, 1.816, 0.334], [-4.718, 4.54, 0.334], [-6.291, 1.816, 0.334], [-1.573, 4.54, 0.334], [-3.145, 1.816, 0.334], [-7.864, 4.54, 2.3], [-9.436, 1.816, 2.3], [-4.718, 4.54, 2.3], [-6.291, 1.816, 2.3], [-1.573, 4.54, 2.3], [-3.145, 1.816, 2.3], [-6.291, 5.448, 2.872], [-7.864, 2.724, 2.872], [-3.145, 5.448, 2.872], [-4.718, 2.724, 2.872], [0.0, 0.0, 2.872], [-1.573, 2.724, 2.872], [-6.287, 5.448, 4.772], [-7.868, 2.721, 4.77], [-3.149, 5.448, 4.772], [-4.718, 2.72, 4.76], [0.0, 0.011, 4.766], [-1.568, 2.721, 4.77], [-7.87, 4.541, 5.414], [-9.436, 1.819, 5.453], [-4.718, 4.526, 5.426], [-6.29, 1.822, 5.423], [-1.567, 4.541, 5.414], [-3.146, 1.822, 5.423], [-1.566, 4.547, 7.364], [-7.87, 4.547, 7.364], [-3.149, 1.821, 7.385], [-6.287, 1.821, 7.384], [-4.718, 4.506, 7.398], [0.0, 1.828, 7.442], [-6.302, 0.0, 7.909], [-3.134, 0.0, 7.909], [-9.436, 5.428, 7.976], [-1.601, 2.756, 7.982], [-7.835, 2.756, 7.981], [-4.718, 2.679, 8.011], [-6.277, -0.01, 9.772], [-3.159, -0.01, 9.773], [-9.436, 1.872, 10.29], [0.0, 5.436, 9.876], [-1.625, 2.8, 9.881], [-7.811, 2.8, 9.881], [-4.718, 4.517, 10.283], [-4.718, 2.644, 9.982], [-1.621, 4.643, 10.681], [-7.814, 4.643, 10.681], [-3.082, 1.719, 10.669], [-6.354, 1.719, 10.669], [0.001, 1.888, 12.918], [-2.414, 0.552, 12.903], [-7.02, 0.552, 12.903], [-6.33, 3.348, 13.249], [-3.104, 3.348, 13.249], [0.002, 4.595, 14.234], [-4.717, 0.521, 14.654], [-2.397, 4.554, 15.81], [-7.036, 4.554, 15.81], [-1.616, 1.823, 15.881], [-7.816, 1.823, 15.881], [-4.716, 3.107, 16.589], [0.002, 4.471, 17.623], [-7.075, 3.08, 18.405], [-2.356, 3.08, 18.404], [-6.253, 0.317, 18.314], [-3.178, 0.317, 18.314], [0.002, 1.611, 19.478], [-4.716, 3.012, 20.046]]}}], "run_times": ["structure search with the learned potential PET-MAD, 4 runs (137 to 169 atoms): 628 to 708 s each on 16 vCPUs (AMD EPYC).", "r²SCAN relaxation in our DFT code, 4 runs (137 to 169 atoms): 257 to 976 s each on 16 vCPUs (Intel Xeon).", "r²SCAN single point in our DFT code (169 atoms): 852 s on 16 vCPUs (Intel Xeon).", "r²SCAN single point in our DFT code, 3 runs (137 to 162 atoms): 161 to 368 s each on 16 vCPUs (Intel Xeon)."]}